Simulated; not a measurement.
{"formula": "Fr2ICl", "space_group": "R-3m", "property": "spin–orbit splittings at the band edges", "method": {"name": "r²SCAN with spin–orbit coupling", "program": "dft", "known_error": "In our tests on 11 semiconductors with no atom heavier than tellurium, r²SCAN's split-off energies were typically 5% under the measured ones (in Carrier and Wei, arXiv:cond-mat/0403409), while its gaps are usually too narrow, and its spin splittings have had only one test against measurement (Sakano et al., arXiv:1205.3005)."}, "notes": ["The bands, and so the gap, were made self-consistent with spin–orbit coupling, with no atom moved.", "The crystal has an inversion, which with time reversal keeps every level twofold, so no band's spins are split.", "The remaining notes are on the crystal's structure and ground state.", "Nearly all the compounds of Fr from which the hull is built are copies of like elements' compounds, so a missing competing phase is likelier than usual.", "The gap of a halide in r²SCAN+rVV10 is typically 25 to 35% too narrow, by our tests.", "With spin–orbit coupling a gap in r²SCAN+rVV10 is usually too narrow, so it needn't be nearer the real one than the gap without."], "structure": {"cell": {"a": 5.25, "c": 25.731}, "sites": [["Fr", "6c", 0, 0, 0.2396], ["I", "3a", 0, 0, 0], ["Cl", "3b", 0, 0, 0.5]], "relaxed_in": "r²SCAN+rVV10", "starting_structure": "a guess, made by putting other elements into another crystal's structure, with its cell estimated from like compounds, by learned potentials and a fit to DFT's volumes"}, "values": {"r²SCAN_gap_without_the_coupling_eV": 4.16, "r²SCAN_gap_with_the_coupling_eV": 3.85, "valence_top_at": "Γ", "conduction_bottom_at": "Γ", "valence_split_off_energy_eV": 0.95, "valence_spin_splitting_meV": 0, "valence_spin_splitting_coefficient_α_eV_Å": 0, "conduction_spin_splitting_meV": 0, "conduction_spin_splitting_coefficient_α_eV_Å": 0}, "ground_state": {"method": "r²SCAN+rVV10", "program": "dft", "energy_above_hull_meV_per_atom": 60, "magnetic_order": "none"}, "notes_on_the_results": {"notes": ["Without the coupling, the valence edge at Γ has three levels within 284 meV. With it, the second pair of levels there lies 185 meV lower than the first, and the third 1.07 eV lower. That fits one threefold level which the crystal field has split, with a split-off energy of 946 meV, though the levels' orbitals weren't examined.", "Without the coupling, the conduction edge isn't a threefold level that lies clear of the other bands, so it gets no split-off energy."]}, "run_times": {"this_property": ["r²SCAN single point, 2 runs (4 atoms): 8 s (49 k-points) and 16 s (196 k-points) on 4 vCPUs (Intel Xeon).", "r²SCAN single point with band energies, 2 runs (4 atoms, 49 k-points): 7 s (bands at 3 k-points) and 10 s (bands at 35 k-points) on 4 vCPUs (Intel Xeon).", "r²SCAN+SOC single point with band energies (4 atoms, 49 k-points, with a search for the band edges over many further k-points): 77 s on 16 vCPUs (Intel Xeon).", "Together these used 23 vCPU-minutes."]}}